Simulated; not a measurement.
{"formula": "Mn", "space_group": "I-43m", "property": "magnetic moments under pressure", "method": {"name": "r²SCAN, from cells of slightly less and more volume with the shape and atoms relaxed, at 0 K", "program": "dft", "known_error": "In our tests of r²SCAN on three strongly magnetic metals, the net moment's fall with pressure was within 12% of the measured one in two of them, but three times too small in YFe₂, and in 29 crystals whose d ln m/d ln V was 1 or more, another meta-GGA found no magnetic order in half, and typically differed by a factor of two in the rest."}, "notes": ["r²SCAN can give V, Cr or Mn moments that are too large, or that the real metal lacks, and may then make it far too soft. In one test, on ten metals in which a third or more of the atoms were of those elements and had at least 1 μB, three bulk moduli were 24 to 43% below the measured ones, and the rest within 18%.", "The remaining notes are on the crystal's structure and ground state.", "A real form can lie above another if it is made at high pressure or temperature. DFT can also misrank two forms, as r²SCAN puts rutile above anatase, and hcp Co above bcc.", "r²SCAN can give a metal moments that are too large, or that the real one lacks, and can choose the wrong order.", "r²SCAN's large moments on Mn made several metals' volumes over 5% too large in our tests."], "caution": "Some of these results are doubtful; see the notes after them.", "structure": {"cell": {"a": 9.396}, "sites": [["Mn", "2a", 0, 0, 0], ["Mn", "8c", 0.1697, 0.1697, 0.1697], ["Mn", "24g", 0.0966, 0.0966, 0.7103], ["Mn", "24g", 0.1417, 0.1417, 0.4574]], "relaxed_in": "r²SCAN", "starting_structure": "a measured one from the Crystallography Open Database"}, "values": {"log_moment_slope_with_log_volume": 0.82, "hydrostatic_bulk_modulus_GPa": 65.3}, "measured": ["Measured: bulk modulus 131 GPa (powder, X-ray diffraction in a diamond anvil cell to 42 GPa).", "Measured: bulk modulus 120 GPa (α)."], "ground_state": {"method": "r²SCAN", "program": "dft", "energy_above_hull_meV_per_atom": 119, "magnetic_order": "ferrimagnetic"}, "notes_on_the_results": {"notes": ["With 2% less and more volume (steps of 0.02 in ln V), and the shape and atoms relaxed, in the same magnetic order, the pressure changes by +1.35 and −1.26 GPa, which is a bulk modulus of 65.3 GPa.", "The integral of the spin density's size, which is 3.74 μB per atom, changes by −1.68% when squeezed and by +1.59% when stretched, so d ln m/d ln V is 0.82. The net moment changes by +0.002 and −0.001 μB per formula unit.", "Its elastic constants didn't settle whether the structure is mechanically stable, and these results are for it with its symmetry kept.", "The remaining notes are on the crystal's structure and ground state.", "Its volume ends 17% larger than in the measured structure from which it began, which is beyond the usual error.", "Another structure of this formula, in space group Im-3m, lies 119 meV per atom below the crystal."]}, "run_times": {"this_property": ["r²SCAN relaxation in a fixed cell, 3 runs (29 atoms, 6×6×6 k-mesh, spin-polarised): from 74 s (1 step) to 3.7 min (3 steps) on 16 vCPUs (AMD EPYC), summing to 7.1 min."]}}